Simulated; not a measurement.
{"formula": "Y4NiZn3", "space_group": "P4/mmm", "property": "optical response and colour of a metal", "method": {"name": "r²SCAN", "program": "dft", "known_error": "In our tests on 21 metals, its reflectance near 633 nm missed the measured one by 4 percentage points in the median, but by 19 to 28 in copper, TiN and AuAl₂, and in an earlier test by 38 in VN."}, "notes": ["The spectrum is that of independent particles, without local fields or spin–orbit coupling. The free electrons' damping isn't calculated, but taken as 0.1 eV. The transitions between bands are smeared by 0.1 eV, and their lifetimes, which would smooth peaks and dips, are left out.", "A reflectance is a flat surface's at normal incidence, and the colour is that of its mirror reflection in daylight. They and ε are means over polarisations. The film is free-standing and has that mean ε, and the sunlight is AM1.5G. The sphere is far smaller than the wavelength, and a value for a range is a mean over photon energy.", "The lowest plasmon is taken as the first energy at which ε₁ rises through zero with an ε₂ under 2, or under 5 if that zero is sharp. The strongest peak of energy loss can lie far higher. Over 8 eV ε₁ often grazes zero, so the plasmon can be many eV wide, and another zero could have counted. Its energy hasn't been tested against measurement."], "values": {"unscreened_plasma_energy_of_free_electrons_eV": 3.86, "least_unscreened_plasma_energy_over_polarisations_eV": 3.33, "polarisation_of_plasmon_and_onset": "across c", "lowest_plasmon_eV": 12.76, "interband_onset_eV": null, "reflectance_percent": {"450 nm": 45, "550 nm": 44, "633 nm": 47, "650 nm": 48}, "permittivity_at_633_nm": {"ε1": 0.51, "ε2": 14}, "interband_ε2": {"0.5 eV": 56, "0.75 eV": 35, "1 eV": 27, "1.25 eV": 13, "1.5 eV": 12, "2 eV": 13, "3 eV": 12, "5 eV": 5.9}, "colour_CIELAB": {"L*": 73, "a*": 1, "b*": 0, "C*": 1}, "sunlight_absorbed_by_an_opaque_piece_percent": 45, "daylight_through_a_10_nm_film_percent": 33, "width_of_hyperbolic_range_eV": 0.0, "absorption_of_a_small_sphere_in_water_um2_per_um3": {"400 to 700 nm": 18, "700 to 1350 nm": 8.6}, "mean_interband_ε2_from_800_to_2500_nm": 27}, "structure": {"cell": {"a": 3.508, "c": 14.108}, "sites": [["Y", "2g", 0, 0, 0.115], ["Y", "2g", 0, 0, 0.3721], ["Ni", "1c", 0.5, 0.5, 0], ["Zn", "1d", 0.5, 0.5, 0.5], ["Zn", "2h", 0.5, 0.5, 0.2454]], "relaxed_in": "r²SCAN", "starting_structure": "a calculated one from the Alexandria database"}, "ground_state": {"method": "r²SCAN", "program": "dft", "energy_above_hull_meV_per_atom": 15, "magnetic_order": "none"}, "notes_on_the_results": {"notes": ["The free electrons' plasma energy is 3.86 eV (4.1 across c and 3.3 along c). The plasmon is given for light polarised across c, where the crystal conducts best. That polarisation's ε₁ first rises through zero at 1.48 eV, but with an ε₂ of 12 that is too damped to count as a plasmon. The lowest zero that is sharp, or has little loss, is the plasmon at 12.76 eV.", "For light polarised across c, the ε₂ of the transitions between bands is already over 1 at 0.3 eV, the lowest energy that is looked at, so no onset is given. A clear window, in which it stays under 1 just above the plasmon, is looked for only where the plasmon lies under 5 eV.", "At 633 nm, by axis, ε is 1.1 + 14i across c and −0.58 + 14i along c. Depending on the polarisation, it reflects 46% across c and 48% along c, a contrast of 2 points.", "The absorption of a small sphere of it in water has no strong, clear peak between 0.5 and 5 eV, but rises to 90 μm² per μm³ by 5 eV. The sphere's plasmon needs ε₁ near −3.5 and a small ε₂.", "From 1.48 eV to 2.04 eV, ε₁ is negative for one polarisation and positive for another, and that is the widest of several such stretches. But to count as hyperbolic it has to be larger in size than ε₂ in both, and no such range is 0.05 eV wide. Within that stretch it comes nearest at 1.57 eV, where ε is 1.4 + 13i across c and −1.7 + 14i along c."]}, "run_times": {"this_property": ["r²SCAN single point with independent-particle optics (8 atoms, 324 k-points, 162-point k-mesh for the optics, 127 bands, k·p interpolation between the k-points): 50 s on 4 vCPUs (AMD EPYC)."]}}